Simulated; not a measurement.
{"formula": "Ba4InTaO8", "space_group": "Cmmm", "property": "electronic permittivity and Born charges", "method": {"name": "HSE06 perturbation theory, with the ions held, on the structure from r²SCAN", "program": "dft", "known_error": "In our tests of HSE06 on 19 crystals without moments, the electronic permittivity was typically 2% from the measured one, and at worst 35% too low."}, "notes": ["The indices and the reflectance, at normal incidence, hold well below the gap and above the vibrations, and the polarisability is by Clausius and Mossotti's relation. A single permittivity is a mean over directions, and the single index and the reflectance follow from the mean electronic permittivity. The principal indices are listed lowest first, and the birefringence is their spread.", "Tensors have x along a and y in the plane of a and b, and a Born tensor is that of the atom at its site's listed position, with a row for each direction of the field. An element's sites are numbered in the structure's order.", "The structure's stability wasn't tested in HSE06.", "The values leave out spin–orbit coupling.", "The remaining notes are on the crystal's structure and ground state.", "In a wide-gap oxide of Ti, V, Nb, Ta, Mo or W, the gap in r²SCAN is typically 0 to 15% below the measured edge of absorption, by our tests."], "values": {"electronic_permittivity": 3.9, "refractive_index": 1.97, "principal_refractive_indices": [1.965, 1.969, 1.988], "birefringence": 0.023, "reflectance_below_the_gap": 0.107, "electronic_polarisability_Å3_per_formula_unit": 27.2, "electronic_permittivity_tensor": [[3.88, 0, 0], [0, 3.95, 0], [0, 0, 3.86]], "born_charges_e": [{"site": "Ba1", "mean": 2.67, "tensor": [[2.43, 0, 0], [0, 2.95, 0], [0, 0, 2.63]]}, {"site": "Ba2", "mean": 2.72, "tensor": [[2.75, 0, 0], [0, 2.9, 0], [0, 0, 2.5]]}, {"site": "In", "mean": 3.7, "tensor": [[3.89, 0, 0], [0, 3.26, 0], [0, 0, 3.95]]}, {"site": "Ta", "mean": 6.26, "tensor": [[6.52, 0, 0], [0, 5.92, 0], [0, 0, 6.34]]}, {"site": "O1", "mean": -2.46, "tensor": [[-2.25, 0, 0], [0, -2.88, 0], [0, 0, -2.24]]}, {"site": "O2", "mean": -2.59, "tensor": [[-1.96, 0, 0], [0, -3.87, 0], [0, 0, -1.95]]}, {"site": "O3", "mean": -2.66, "tensor": [[-3.09, 0, -1.07], [0, -1.84, 0], [-1.06, 0, -3.05]]}]}, "structure": {"cell": {"a": 5.885, "b": 13.358, "c": 5.899}, "sites": [["Ba", "4i", 0, 0.3533, 0], ["Ba", "4j", 0, 0.1458, 0.5], ["In", "2a", 0, 0, 0], ["Ta", "2c", 0.5, 0, 0.5], ["O", "4i", 0, 0.1609, 0], ["O", "4j", 0, 0.3485, 0.5], ["O", "8o", 0.2612, 0, 0.2639]], "relaxed_in": "r²SCAN", "starting_structure": "a calculated one, made by putting other elements into a structure from the Materials Project or the Crystallography Open Database and relaxing it with the learned potential PET-OMat"}, "ground_state": {"method": "r²SCAN", "program": "dft", "energy_above_hull_meV_per_atom": 0, "magnetic_order": "none"}, "run_times": {"this_property": ["HSE06 single point (14 atoms, 3×3×3 k-mesh): 9 s on 16 vCPUs (AMD EPYC).", "HSE06 DFPT permittivity and Born charges with their ground state (14 atoms, 3×3×3 k-mesh, further k-points of its own for the field's response): 75 s on 16 vCPUs (AMD EPYC).", "Together these used 22 vCPU-minutes."]}}